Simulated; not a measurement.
{"title": "Later ligand exchange, on amorphous SiO₂ with 4.1 OH per nm²: first Sn(OMe)₄ monomer binds at O–H and loses OMe as MeOH; and in this step the grafted group loses OMe as MeOH to another O–H", "sort": "later ligand exchange", "process": "Steps of this sort occur in a precursor's half-cycle of atomic layer deposition. These molecules and this surface are one of many combinations that were calculated for comparison, and need not be a working process.", "equation": "O–H* + O–Sn(OMe)₃* → (O)₂Sn(OMe)₂* + MeOH", "notation": "A star marks what is bound to the surface. The atoms before a grafted atom count the surface's hydrogens that its ligands have taken, and it may be bonded to more. OMe is methoxo.", "surface": "amorphous SiO₂ with 4.1 OH per nm², carrying the product of O–H* + Sn(OMe)₄ → O–Sn(OMe)₃* + MeOH. Its Sn atom is bonded to one O and one OH of the face's own", "molecules": ["Sn(OMe)₄, tetramethoxotin", "MeOH, methanol"], "series": [{"series": "on several surfaces: first Sn(OMe)₄ monomer binds at X–H and loses OMe as MeOH; and in this step the grafted group loses OMe as MeOH to another X–H", "what_changes": "the surface", "here": "amorphous SiO₂ with 4.1 OH per nm²"}, {"series": "on amorphous SiO₂ with 4.1 OH per nm²: first M(OMe)₄ binds at O–H and loses OMe as MeOH; and in this step the grafted group loses OMe as MeOH to another O–H", "what_changes": "the central atom M", "here": "Sn"}, {"series": "on amorphous SiO₂ with 4.1 OH per nm²: first SnL₄ binds at O–H and loses L as HL; and in this step the grafted group loses L as HL to another O–H", "what_changes": "the ligand L", "here": "OMe"}], "method": {"slab": "The slab was cut from a glass that the learned potential PET-MAD-S 1.6 quenched from the melt, and that r²SCAN+rVV10 relaxed to zero stress. Its lower part is held, and the cut bonds there are capped with H or OH. That potential chose which silanols to condense, and annealed the top, and r²SCAN+rVV10 then chose among several forms. This is one patch of 1.5 nm² of one glass, whose sites differ from each other and from other patches'. It has strained small rings, and hollows about 5 Å deep. The first exchange was kept to silanols with another Si's within 3.2 Å, so that a second is in reach. For this record DFT relaxed all but the 34 held atoms of the slab's 116 (SnSi₂₉C₃H₂₀O₆₃), in a periodic cell of 12.05 by 12.04 Å at 91° (1.45 nm²) that is 27.5 Å high. Any DFT that went into making the slab beforehand, as for its lattice constants, was done in our DFT code, another plane-wave PAW code.", "dft": "Plane-wave PAW DFT in VASP 6.6.1, with a cutoff of 500 eV, the Γ point alone, Gaussian smearing of 0.01 eV and a dipole correction. Each gas is one molecule in a box, at the same cutoff. The PAW datasets are VASP's C_GW_new, H_GW, O_GW_new, Si and Sn_d, whose projectors are applied in real space on slabs. Structures were converged on r²SCAN+rVV10's own forces, to 0.03 eV/Å unless a doubt says otherwise, by our optimiser, in which a learned potential only chooses the next point. Each energy is then a single point from a fresh start, with its total moment held at a whole number. Where a closed shell on a slab had orbitals that polarise easily, or a narrow gap, a start with opposed moments was tried too, and a triplet if that won, if the gap was narrow or, in r²SCAN+rVV10, if one atom had filled and empty levels close together. A molecule with a small gap was tried at other total moments. Other methods began from r²SCAN+rVV10's moments, and on a slab kept an open shell's total. The lowest state is given, and that search can miss a lower one. The values in HSE06-D3(BJ), rev-vdW-DF2 and RPBE are such single points on r²SCAN+rVV10's structures, and not those methods' own minima or saddles. RPBE has no dispersion term, so can put a state that dispersion binds, as it does a large adsorbed molecule, far too high. Short launches in RPBE start each run, seed its spins, and print the charges of r²SCAN+rVV10's orbitals, which they then hold still. Their energies and forces, of which VASP can warn, aren't used.", "search": "Paths were searched with the potential PET-MAD (PET-MAD-S 1.6, learned from r²SCAN without spin), with D3(BJ) added. From 15 choices of reacting atoms it relaxed 224 poses with the bonds half made, tried to climb from 32 of them to saddles, and drove the bonds from 20 other starts, and found 44 paths, repeats included. The choices were of these sorts: at an OH bonded to one Si and one Sn, with that group's own hydrogen; at an OH bonded to one Si, with that group's own hydrogen; at an OH bonded to one Si and one Sn, with the proton of a neighbour, an OH bonded to one Si. A second learned potential made 184 further searches for saddles. The path that is given began as the second potential's proposal. 10 of the lowest paths were then tried in DFT. The record gives one that runs downhill from the gas if there is one, and otherwise the lowest, preferring those without side reactions. Each saddle has a negative curvature in DFT, and was followed down on both sides. A lower path, or another reaction altogether, may exist.", "clusters": "A value “on a cluster” is the slab's in HSE06-D3(BJ), plus the named method's less HSE06-D3(BJ)'s on CH10O6SiSn, which is cut from each structure around the reacting atoms, with H on its 5 cut bonds. A gas is its own cluster. Those runs are PySCF's, all-electron and scalar-relativistic (X2C), with density fitting and no counterpoise correction. The functionals are in x2c-TZVPPall with added diffuse functions, and the VV10 and rVV10 terms are evaluated on densities that were converged without them. CCSD(T) is on restricted Hartree–Fock orbitals in x2c-TZVPPall, with a frozen core, and without the empty natural orbitals that MP2 and HSE06 hardly fill. MP2 adds those orbitals and the step to x2c-QZVPPall with diffuse functions, without extrapolating. Whatever the cluster leaves out, such as most of a molecule's binding by dispersion, stays the hybrid's. As a test of the cut, the change from r²SCAN+rVV10 to HSE06-D3(BJ) in the barrier differs by 0.04 eV between cluster and slab, or 7% of that value. In six other cases, ωB97M-V's values on a cluster lay a mean 0.07 eV (6%) from its values on the whole slab in our DFT code, mostly binding more, and 0.19 eV (25%) for one adsorption.", "zero_point_terms": "They are harmonic, from the vibrations of 14 atoms at and around the reacting bonds, with all the others held. Each is for r²SCAN+rVV10's own states, and needn't suit a method whose value is between others. DFT's are from central differences of 0.03 Å, which soften the turning of an X–H, so that a free H₂'s or HF's reads up to about 200i cm⁻¹. "}, "known_errors": ["This sort of step missed our check against measurements. Against 4 measured apparent activation energies, of silanes with silica's OH and of water with Al–CH₃, with zero-point terms added, r²SCAN+rVV10 was off by 0.27 eV on average (31% of their mean size), and too low in 2. On the same structures the error was 0.26 eV (30%) in HSE06-D3(BJ), 0.28 eV (33%) in rev-vdW-DF2, 0.48 eV (56%) in RPBE. Of 5 differences over 0.3 eV between those cases, r²SCAN+rVV10 had the right sign in 3, and was off by 0.45 eV (55%) on average. One reference was measured in supercritical CO₂, and one is our slope through two measured rates. No barrier of a metal precursor, or on a nitride, was checked. As a rough test of energies, one molecule's ligand exchanges in r²SCAN+rVV10 released this share of a whole cycle's measured heat, which includes the film's condensation: 72% for Al₂O₃. These checks, and any counts of repeated searches, are from calculations in our DFT code, another code. On our DFT code's structures for 81 cases, VASP's barriers and energies differed from that code's by a mean 0.016 eV in r²SCAN+rVV10 (1.4% of their mean size), by 0.009 eV or less in HSE06-D3(BJ) and RPBE (under 1%), and by 0.031 eV in rev-vdW-DF2 (3%). In the 38 quickest of 64 cases that were repeated whole, r²SCAN+rVV10's values differed by a median 0.013 eV (1%). But three of those searches ended with another path or site, and had values up to fourfold, or 1.5 eV, apart.", "In 97 random steps of this kind, searched with one potential, a second search with twice the tries found a path more than 0.1 eV lower, or one with no barrier, in 16, where barriers averaged 0.9 eV. Three slower ones hadn't ended, and neither search can find a mechanism that wasn't among its routes.", "In our DFT code, a finer k-mesh moved barriers and reaction energies by under 0.01 eV on average (under 1%), and by 0.17 eV at most.", "Energies are electronic ones, extrapolated to no smearing, with no zero-point, thermal or entropy terms and no spin–orbit coupling. They hold for this slab and coverage, and the slab's size wasn't varied for this case."], "reacting_bonds": {"site_and_mechanism": "at an OH bonded to one Si and one Sn, with the proton of a neighbour, an OH bonded to one Si", "bonds_to_form": ["H95–O108"], "bonds_to_break": ["O94–H95"], "pairs_that_the_search_drew_together": ["H98–O94"], "bonds_free_to_break_or_stay": ["Sn101–O108", "O96–H98"]}, "outcome": "One saddle was found on the path. The path's largest rise is from the path's end to the products apart.", "values": [{"quantity": "barrier", "definition": "The energy of the saddle less that of the surface before the step. The path itself starts 0.34 eV above the latter, and no barrier between those two was calculated.", "eV": {"r²SCAN+rVV10": 0.51, "CCSD(T) on a cluster": 0.67, "HSE06-D3(BJ)": 0.6, "rev-vdW-DF2": 0.51, "RPBE": 0.6, "ωB97M-V on a cluster": 0.67}, "agreement": "The slab's 3 methods with dispersion span 0.09 eV, or 18% of r²SCAN+rVV10's value.", "zero_point_term_to_add_eV": {"r²SCAN+rVV10": -0.09}}, {"quantity": "reverse barrier", "definition": "The energy of the saddle less that of the path's end.", "eV": {"r²SCAN+rVV10": 0.61, "CCSD(T) on a cluster": 0.74, "HSE06-D3(BJ)": 0.64, "rev-vdW-DF2": 0.53, "RPBE": 0.51, "ωB97M-V on a cluster": 0.74}, "agreement": "The slab's 3 methods with dispersion span 0.11 eV, or 18% of r²SCAN+rVV10's value.", "zero_point_term_to_add_eV": {"r²SCAN+rVV10": -0.12}}, {"quantity": "largest rise", "definition": "Each method's own largest rise from one state to a later one, between the reactants and the products, among the states that it calculated. In r²SCAN+rVV10 it's from the path's end to the products apart.", "eV": {"r²SCAN+rVV10": 0.92, "CCSD(T) on a cluster": 0.79, "HSE06-D3(BJ)": 0.75, "rev-vdW-DF2": 0.77, "RPBE": 0.6, "ωB97M-V on a cluster": 0.82}, "agreement": "The slab's 3 methods with dispersion span 0.17 eV, or 18% of r²SCAN+rVV10's value.", "zero_point_term_to_add_eV": {"r²SCAN+rVV10": -0.08}}, {"quantity": "reaction energy", "definition": "The energy of the products apart less that of the surface before the step. It's negative where the step releases energy. The surface after was relaxed from this path's end, and may not be in its lowest form.", "eV": {"r²SCAN+rVV10": 0.82, "CCSD(T) on a cluster": 0.72, "HSE06-D3(BJ)": 0.71, "rev-vdW-DF2": 0.75, "RPBE": 0.21, "ωB97M-V on a cluster": 0.74}, "agreement": "The slab's 3 methods with dispersion agree on the sign, and span 0.11 eV, or 13% of r²SCAN+rVV10's value. RPBE, without dispersion, has the same sign as r²SCAN+rVV10.", "zero_point_term_to_add_eV": {"r²SCAN+rVV10": -0.06}}, {"quantity": "reaction energy to the lowest product found", "definition": "The same equation's energy, to the lowest product of a separate search over sites and conformers, which a learned potential proposed and DFT relaxed. No path to that product was calculated. This case's series take this value. Its route or site, before it relaxed: at an OH bonded to one Si, with that group's own hydrogen. In it O99 is bonded to Si79 and Sn101; Sn101 is bonded to O113, O103, O99, O97 and O96.", "eV": {"r²SCAN+rVV10": 0.67, "HSE06-D3(BJ)": 0.59, "rev-vdW-DF2": 0.57, "RPBE": 0.23}, "agreement": "The slab's 3 methods with dispersion agree on the sign, and span 0.10 eV, or 15% of r²SCAN+rVV10's value. RPBE, without dispersion, has the same sign as r²SCAN+rVV10."}, {"quantity": "reaction energy before anything leaves", "definition": "The energy of the path's end less that of the surface before the step.", "eV": {"r²SCAN+rVV10": -0.11, "CCSD(T) on a cluster": -0.07, "HSE06-D3(BJ)": -0.03, "rev-vdW-DF2": -0.02, "RPBE": 0.09, "ωB97M-V on a cluster": -0.08}, "agreement": "The slab's 3 methods with dispersion agree on the sign, and span 0.09 eV, or 82% of r²SCAN+rVV10's value. RPBE, without dispersion, has the opposite sign to r²SCAN+rVV10.", "zero_point_term_to_add_eV": {"r²SCAN+rVV10": 0.02}}, {"quantity": "desorption energy of what leaves", "definition": "The energy of the products apart less that of the path's end. It includes the surface's relaxation afterwards, and no barrier to it was searched for.", "eV": {"r²SCAN+rVV10": 0.92, "CCSD(T) on a cluster": 0.79, "HSE06-D3(BJ)": 0.75, "rev-vdW-DF2": 0.77, "RPBE": 0.12, "ωB97M-V on a cluster": 0.82}, "agreement": "The slab's 3 methods with dispersion agree on the sign, and span 0.17 eV, or 18% of r²SCAN+rVV10's value. RPBE, without dispersion, has the same sign as r²SCAN+rVV10.", "zero_point_term_to_add_eV": {"r²SCAN+rVV10": -0.08}}], "rate_constants": {"about": "log₁₀ of rates in s⁻¹ over one saddle at one site, by harmonic transition-state theory. Each takes its method's energies, and r²SCAN+rVV10's quantum vibrations of the atoms that the zero-point terms cover, with those under 50 cm⁻¹ raised to that. The spread is that of the methods with dispersion. It isn't the whole error, since tunnelling, other paths, anharmonic motion and the other atoms' entropy are left out. None is given where a barrier is too low for the theory, or from a molecule that the method binds by under 3kT. They haven't been checked against measurements, and aren't rates of growth or etching.", "tables": [{"of": "From the surface before the step over the saddle. The products lie above this saddle, so the whole step can be far slower.", "rates": [{"celsius": 100, "log10_per_second": {"r²SCAN+rVV10": 6.9, "CCSD(T) on a cluster": 4.7, "HSE06-D3(BJ)": 5.7, "rev-vdW-DF2": 6.9, "RPBE": 5.7, "ωB97M-V on a cluster": 4.8}, "spread_in_decades": 2.2}, {"celsius": 200, "log10_per_second": {"r²SCAN+rVV10": 8.1, "CCSD(T) on a cluster": 6.4, "HSE06-D3(BJ)": 7.2, "rev-vdW-DF2": 8.1, "RPBE": 7.2, "ωB97M-V on a cluster": 6.5}, "spread_in_decades": 1.7}, {"celsius": 300, "log10_per_second": {"r²SCAN+rVV10": 8.9, "CCSD(T) on a cluster": 7.5, "HSE06-D3(BJ)": 8.1, "rev-vdW-DF2": 8.9, "RPBE": 8.1, "ωB97M-V on a cluster": 7.6}, "spread_in_decades": 1.4}, {"celsius": 400, "log10_per_second": {"r²SCAN+rVV10": 9.5, "CCSD(T) on a cluster": 8.3, "HSE06-D3(BJ)": 8.8, "rev-vdW-DF2": 9.5, "RPBE": 8.8, "ωB97M-V on a cluster": 8.3}, "spread_in_decades": 1.2}]}, {"of": "Backwards from the path's end over the saddle. The molecule can desorb instead, so this doesn't rank gases by how readily they react.", "rates": [{"celsius": 100, "log10_per_second": {"r²SCAN+rVV10": 5.8, "CCSD(T) on a cluster": 4.1, "HSE06-D3(BJ)": 5.5, "rev-vdW-DF2": 6.9, "RPBE": null, "ωB97M-V on a cluster": 4.1}, "spread_in_decades": 2.8}, {"celsius": 200, "log10_per_second": {"r²SCAN+rVV10": 7.3, "CCSD(T) on a cluster": 5.9, "HSE06-D3(BJ)": 7.0, "rev-vdW-DF2": 8.1, "RPBE": null, "ωB97M-V on a cluster": 5.9}, "spread_in_decades": 2.2}, {"celsius": 300, "log10_per_second": {"r²SCAN+rVV10": 8.2, "CCSD(T) on a cluster": 7.1, "HSE06-D3(BJ)": 8.0, "rev-vdW-DF2": 8.9, "RPBE": null, "ωB97M-V on a cluster": 7.0}, "spread_in_decades": 1.9}, {"celsius": 400, "log10_per_second": {"r²SCAN+rVV10": 8.8, "CCSD(T) on a cluster": 7.9, "HSE06-D3(BJ)": 8.7, "rev-vdW-DF2": 9.5, "RPBE": null, "ωB97M-V on a cluster": 7.9}, "spread_in_decades": 1.6}]}]}, "notes": ["HSE06-D3(BJ)'s exact exchange is on VASP's coarser grid (PRECFOCK = Fast). "], "states": {"about": "All of these are r²SCAN+rVV10's, unless a key names another method. An atom's number is its place in the cell, and a bonded neighbour is any atom within about 1.3 times the sum of the covalent radii, which at a saddle can be a mere contact. Energies count from the surface before the step, with any arriving gas far away. An imaginary wavenumber is from DFT's curvature along a direction that the optimiser's model gave, so its size is roughly a lower limit. Stiff vibrations are the harmonic ones above 1300 cm⁻¹, of the atoms around the reacting bonds alone. A slab's gap and edges are those of the whole thin slab at its k-points, surface states and underside included, so they aren't the material's own. Where a molecule has no bound empty level, its LUMO is a state of its box. The dipole is the whole cell's, and is positive where its positive end is on top. Bader's charges are from VASP's smooth valence density, in basins that critic2 found, and in tests lay up to 0.23 e from those of our DFT code (about 6% of Si's, and 10% of H's). ", "in_order": [{"state": "the surface before the step", "is": "a minimum", "energy_eV": 0.0, "lengths_Å": {"H95–O108": 4.27, "O94–H95": 0.97, "H98–O94": 3.21, "Sn101–O108": 2.0, "O96–H98": 0.98}, "stiff_vibrations_per_cm": [1467, 1475, 1489, 3004, 3078, 3095, 3392, 3607], "bonded_neighbours_Å": {"O94": "H95 0.97, Si72 1.60", "H95": "O94 0.97", "O96": "H98 0.98, Si72 1.67, Sn101 2.23", "H98": "O96 0.98", "Sn101": "O113 1.95, O97 1.98, O103 1.99, O108 2.00, O96 2.23", "O108": "C107 1.43, Sn101 2.00"}, "bader_charges_e": {"O94": -1.5, "H95": 0.71, "O96": -1.46, "H98": 0.69, "Sn101": 2.51, "O108": -1.19}, "gap_eV": {"r²SCAN+rVV10": 4.44, "HSE06-D3(BJ)": 5.63}, "band_edges_from_the_vacuum_eV": {"r²SCAN+rVV10": {"highest_filled": -6.83, "lowest_empty": -2.39}, "HSE06-D3(BJ)": {"highest_filled": -7.7, "lowest_empty": -2.07}}, "dipole_e_Å": -0.27}, {"state": "the path's start", "is": "a minimum", "energy_eV": 0.34, "lengths_Å": {"H95–O108": 1.93, "O94–H95": 0.98, "H98–O94": 3.3, "Sn101–O108": 1.98, "O96–H98": 0.97}, "other_bonds_since_the_reactants": "O94–Sn101 formed, and O96–Sn101 parted"}, {"state": "the saddle", "is": "a saddle", "energy_eV": 0.51, "lengths_Å": {"H95–O108": 1.32, "O94–H95": 1.13, "H98–O94": 3.32, "Sn101–O108": 2.08, "O96–H98": 0.97}, "angles_deg": {"O94–H95–O108": 140, "Sn101–O108–H95": 79}, "imaginary_wavenumber_per_cm": 547, "stiff_vibrations_per_cm": [1466, 1479, 1491, 1847, 3016, 3096, 3107, 3604], "bonded_neighbours_Å": {"O94": "H95 1.13, Si72 1.64, Sn101 2.21", "H95": "O94 1.13", "O96": "H98 0.97, Si72 1.63", "H98": "O96 0.97", "Sn101": "O97 1.95, O113 1.96, O103 2.00, O108 2.08, O94 2.21", "O108": "C107 1.43, Sn101 2.08"}, "bader_charges_e": {"O94": -1.45, "H95": 0.65, "O96": -1.5, "H98": 0.67, "Sn101": 2.49, "O108": -1.18}, "gap_eV": {"r²SCAN+rVV10": 4.33, "HSE06-D3(BJ)": 5.51}, "dipole_e_Å": -0.13, "other_bonds_since_the_reactants": "O96–Sn101 parted"}, {"state": "the path's end", "is": "a minimum", "energy_eV": -0.11, "lengths_Å": {"H95–O108": 0.97, "O94–H95": 2.3, "H98–O94": 3.29, "Sn101–O108": 2.31, "O96–H98": 0.97}, "bonded_neighbours_Å": {"O94": "Si72 1.61, Sn101 1.99", "H95": "O108 0.97", "O96": "H98 0.97, Si72 1.64", "H98": "O96 0.97", "Sn101": "O113 1.95, O97 1.96, O94 1.99, O103 2.00, O108 2.31", "O108": "H95 0.97, C107 1.44, Sn101 2.31"}, "bader_charges_e": {"O94": -1.43, "H95": 0.68, "O96": -1.5, "H98": 0.67, "Sn101": 2.5, "O108": -1.22}, "gap_eV": {"r²SCAN+rVV10": 4.65, "HSE06-D3(BJ)": 5.86}, "dipole_e_Å": 0.14, "other_bonds_since_the_reactants": "O94–Sn101 formed, and O96–Sn101 parted"}, {"state": "the surface after the step", "is": "a minimum", "lengths_Å": {"H98–O94": 3.32, "O96–H98": 0.97}, "stiff_vibrations_per_cm": [3695], "bonded_neighbours_Å": {"O94": "Si72 1.62, Sn101 1.97", "O96": "H98 0.97, Si72 1.65", "H98": "O96 0.97", "Sn101": "O97 1.93, O113 1.94, O94 1.97, O103 1.97"}, "bader_charges_e": {"O94": -1.42, "O96": -1.51, "H98": 0.69, "Sn101": 2.46}, "gap_eV": {"r²SCAN+rVV10": 4.46, "HSE06-D3(BJ)": 5.69}, "band_edges_from_the_vacuum_eV": {"r²SCAN+rVV10": {"highest_filled": -7.22, "lowest_empty": -2.76}, "HSE06-D3(BJ)": {"highest_filled": -8.13, "lowest_empty": -2.43}}, "dipole_e_Å": -0.24, "other_bonds_since_the_reactants": "O94–Sn101 formed, and O96–Sn101 parted"}, {"state": "the leaving gas", "is": "a molecule of CH₄O", "lengths_Å": {"H95–O108": 0.96}, "stiff_vibrations_per_cm": [1367, 1468, 1489, 1500, 2983, 3038, 3109, 3797], "bonded_neighbours_Å": {"H95": "O108 0.96", "O108": "H95 0.96, C107 1.42"}, "bader_charges_e": {"H95": 0.6, "O108": -1.16}, "homo_lumo_gap_eV": {"r²SCAN+rVV10": 6.38, "HSE06-D3(BJ)": 7.05}}]}, "structures": {"about": "Positions in Å of the reacting groups and the atoms that hold them, with the vacuum along +z. The slab is periodic in its plane, so two bonded atoms may be printed a cell apart. The minima and saddles are r²SCAN+rVV10's.", "the path's start": "Si72 8.66 5.71 14.49; O94 7.67 5.58 15.81; H95 7.73 6.29 16.47; O96 9.38 4.26 14.41; O97 7.21 2.85 16.11; H98 9.33 3.87 13.52; Sn101 8.23 3.89 17.41; O103 10.14 3.35 17.11; C107 8.29 5.86 19.63; O108 8.30 5.70 18.21; H109 7.34 5.54 20.07; H110 9.09 5.28 20.11; H111 8.45 6.92 19.83; O113 7.67 2.97 19.06", "the saddle": "Si72 8.63 5.72 14.49; O94 7.65 5.64 15.80; H95 7.97 6.23 16.71; O96 9.37 4.27 14.43; O97 7.20 2.81 16.13; H98 9.33 3.87 13.55; Sn101 8.13 4.07 17.29; O103 10.01 3.42 17.21; C107 7.92 6.62 19.09; O108 8.47 6.02 17.91; H109 6.84 6.46 19.16; H110 8.39 6.19 19.98; H111 8.13 7.69 19.05; O113 7.25 3.64 18.98", "the path's end": "Si72 8.61 5.72 14.50; O94 7.62 5.61 15.76; H95 8.93 6.80 17.23; O96 9.43 4.30 14.42; O97 7.25 2.72 16.19; H98 9.34 3.87 13.56; Sn101 8.16 4.22 17.07; O103 10.01 3.44 17.16; C107 8.84 6.72 19.23; O108 9.10 6.14 17.93; H109 7.81 7.07 19.28; H110 8.98 5.92 19.95; H111 9.54 7.53 19.40; O113 7.29 4.21 18.82"}, "run_times": ["search for the lowest product with the learned potential PET-MAD and D3(BJ), 2 runs (116 to 122 atoms): 710 to 1,048 s each on 16 vCPUs (AMD EPYC).", "first guesses at the step's saddles with the learned potential PET-MAD and D3(BJ), 2 runs (116 to 122 atoms): 535 to 791 s each on 16 vCPUs (AMD EPYC).", "relaxations with a learned potential, and not DFT, 2 runs (110 to 116 atoms): 40 to 75 s each on one shared H100.", "checks of the proposed structures with the learned potential PET-MAD and D3(BJ), 3 runs (116 to 122 atoms): 78 to 217 s each on 8 vCPUs (AMD EPYC, Intel Xeon).", "search for the step's paths with the learned potential PET-MAD and D3(BJ) (116 atoms): 6,168 s on 16 vCPUs (AMD EPYC).", "searches for saddles and their ends with a learned potential, and not DFT, 3 runs (116 atoms): 37 to 94 s each on one shared H100.", "single points of a molecule or a capped cluster in HSE06-D3(BJ), ωB97M-V, r²SCAN+rVV10, in a triple-zeta basis, in PySCF, 5 runs (6 to 19 atoms): 19 to 137 s each on 8 vCPUs (AMD EPYC, Intel Xeon).", "CCSD(T) of a molecule or a capped cluster in a triple-zeta basis, with MP2 in a quadruple-zeta one, in PySCF, 4 runs (13 to 19 atoms): 222 to 1,316 s each on 16 vCPUs (AMD EPYC).", "CCSD(T) of a molecule or a capped cluster in a triple-zeta basis, with MP2 in a quadruple-zeta one, in PySCF (6 atoms): 14 s on 8 vCPUs (AMD EPYC)."]}